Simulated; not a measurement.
{"formula": "GaAs", "space_group": "F-43m", "property": "relaxed structure and ground state", "method": {"name": "BEEF-vdW", "program": "VASP 6.6.1", "in_general": "The crystal is relaxed with density functional theory in VASP, a plane-wave PAW code, using BEEF-vdW, a nonlocal van der Waals functional that was trained on molecules, solids and surfaces, with spin. DFT starts from a learned potential's guess (PET-MAD or PET-OMat) where that lies near the starting structure, and from the starting structure too where the guess goes far. A few collinear magnetic orders are tried wherever a moment survives, and the relaxation keeps the starting symmetry unless such an order lowers it. All this is at 0 K, for perfectly ordered crystals, without zero-point energy, spin–orbit coupling or a Hubbard U. VASP gives the energies, forces and stresses, and our own optimiser moves the atoms and the cell, with the stress corrected for the finite cutoff."}, "structure": {"cell": {"a": 5.787}, "sites": [["Ga", "4a", 0, 0, 0], ["As", "4c", 0.25, 0.25, 0.25]], "relaxed_in": "BEEF-vdW", "starting_structure": "a measured one from the Crystallography Open Database", "before_relaxation": {"space_group": "F-43m", "cell": {"a": 5.654}, "sites": [["Ga", "4a", 0, 0, 0], ["As", "4c", 0.25, 0.25, 0.25]]}}, "values": {"volume_Å3_per_atom": 24.22, "density_g_per_cm3": 4.96, "formation_energy_eV_per_atom": -0.351, "band_gap_eV": 0.0, "magnetic_order": "none"}, "measured": ["Measured at an unlisted temperature: a = 5.654 Å (Wyckoff, Crystal Structures, volume 1, 1963; COD 9008845). The relaxed volume is 7.2% larger."], "notes_on_the_results": {"notes": ["Relaxed GaAs: space group F-43m, 2 atoms in the primitive cell, 24.22 Å³ per atom, 4.96 g/cm³", "Neighbours: Ga has 4 As at 2.51 Å [GaAs₄ tetrahedron]. As has 4 Ga at 2.51 Å.", "Formation energy: −0.351 eV per atom, from α-Ga (space group Cmce) and grey As (space group R-3m).", "Magnetism: no moments survive from a start with parallel spins.", "Band gap (BEEF-vdW): none, or under 0.05 eV, as the valence and conduction bands touch or nearly do. They are at most 0.02 eV apart, and the search goes no further. The density of states at the Fermi level, averaged over about 0.1 eV, is under 0.02 per eV per atom."]}, "run_times": {"this_calculation": ["VASP, BEEF-vdW single point (2 atoms, 5×5×5 k-mesh, spin-polarised, light settings): 28 s on 16 vCPUs (AMD EPYC).", "The learned potential PET-OMat, finite-difference Hessian to precondition DFT's relaxation, 3 runs (2 atoms): 8 to 9 s each on 4 vCPUs (AMD EPYC), summing to 26 s.", "VASP, BEEF-vdW relaxation, 3 runs (2 atoms, 3 steps): from 32 s (6×6×6 k-mesh) to 64 s (13×13×13 k-mesh) on 16 vCPUs (AMD EPYC), summing to 2.4 min.", "VASP, BEEF-vdW single point with band energies (2 atoms, 1,024 k-points, bands at 357 k-points): 51 s on 16 vCPUs (AMD EPYC).", "Together these used 61 vCPU-minutes."]}}